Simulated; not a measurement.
{"material": "amorphous Fe₆₅B₂₅Ta₁₀", "nominal_atomic_percent": {"B": 25.0, "Fe": 65.0, "Ta": 10.0}, "how_its_cells_were_made": "The learned potential PET-OMat-S 1.0 cooled 4 melts of about 100 atoms (starting temperature 3300 to 3800 K) at 90 to 110 K/ps, with its pressure corrected to DFT's, to 45% of their starting temperature, and then to 300 K in a few ps. VASP, in r²SCAN at one k-point, with collinear spin from a ferromagnetic start, then relaxed each glass's atoms and volume at 0 K. So fast a quench leaves more disorder than a real glass has, and the composition may really crystallise or unmix.", "cell": "Number 3 of 4. One cell's values scatter about the glass's.", "atoms_in_the_cell": {"B": 24, "Fe": 63, "Ta": 10}, "structure": {"method": "A learned potential's quench, relaxed in r²SCAN by VASP.", "cubic_cell_side_angstrom": 10.17, "positions_angstrom": {"B": [[5.47, 1.01, 8.59], [3.03, 2.98, 0.73], [3.24, 4.34, 4.78], [6.75, 1.18, 1.64], [3.93, 4.97, 8.82], [1.05, 0.61, 0.54], [5.47, 8.28, 0.04], [9.28, 9.25, 8.84], [7.53, 9.38, 4.11], [1.23, 6.0, 9.98], [5.38, 6.88, 5.22], [2.5, 8.69, 7.72], [3.51, 2.16, 6.76], [8.69, 6.58, 7.35], [5.8, 0.37, 6.94], [6.53, 3.4, 5.55], [1.54, 7.71, 10.04], [0.8, 8.74, 2.97], [1.13, 5.67, 6.08], [7.71, 0.42, 0.34], [4.41, 1.75, 3.64], [9.8, 1.8, 4.41], [6.74, 5.48, 2.6], [0.05, 1.58, 6.05]], "Fe": [[2.05, 9.05, 1.3], [7.47, 0.59, 8.33], [3.27, 3.28, 2.87], [8.39, 3.39, 4.69], [9.67, 0.22, 7.29], [2.5, 4.13, 6.71], [5.52, 0.13, 0.18], [4.46, 8.44, 1.85], [6.6, 2.32, 9.88], [6.14, 8.96, 5.59], [2.21, 4.25, 9.46], [0.51, 7.16, 4.36], [7.65, 4.55, 7.02], [7.01, 9.07, 1.73], [5.81, 2.42, 7.21], [0.67, 0.77, 2.67], [5.66, 8.98, 8.2], [6.54, 7.47, 3.4], [8.78, 5.7, 3.28], [5.79, 0.2, 3.3], [7.33, 4.42, 0.88], [3.23, 6.53, 0.54], [8.22, 7.63, 5.22], [1.49, 4.99, 4.05], [6.83, 5.34, 4.71], [8.26, 6.77, 1.26], [8.35, 0.86, 3.03], [10.0, 9.83, 4.85], [5.09, 6.68, 8.86], [7.81, 5.88, 9.14], [3.02, 0.88, 0.18], [1.2, 9.56, 9.01], [9.72, 4.73, 0.5], [0.51, 6.85, 1.74], [9.81, 7.25, 9.31], [4.67, 1.89, 1.54], [4.32, 8.34, 4.2], [9.53, 1.2, 9.55], [4.12, 7.96, 6.73], [4.25, 0.46, 5.43], [0.26, 3.62, 5.8], [2.51, 7.32, 2.92], [0.94, 2.64, 0.55], [8.95, 8.3, 3.12], [8.85, 2.61, 7.7], [4.09, 2.75, 8.94], [2.14, 9.11, 4.59], [3.67, 0.37, 7.96], [5.9, 6.53, 0.97], [6.59, 6.82, 7.02], [6.01, 4.45, 8.89], [3.24, 0.27, 2.85], [4.59, 2.98, 5.13], [3.53, 8.63, 9.51], [7.45, 8.42, 9.63], [4.61, 4.36, 0.77], [8.54, 2.32, 1.16], [8.06, 8.6, 7.34], [1.97, 4.79, 1.6], [1.8, 0.09, 6.55], [2.89, 6.5, 5.35], [9.27, 5.6, 5.61], [2.54, 6.45, 8.04]], "Ta": [[10.09, 3.41, 2.82], [4.46, 5.65, 3.29], [0.49, 7.86, 6.82], [0.13, 4.99, 8.07], [4.84, 5.06, 6.57], [9.6, 9.23, 0.96], [6.47, 3.11, 3.06], [2.05, 2.02, 4.82], [1.43, 2.09, 8.0], [7.65, 1.1, 5.63]]}}, "density": {"method": "The volume that VASP's r²SCAN gave after the learned potential's quench.", "known_error": "Against 31 measured amorphous metals it was 3% high on average, and its root-mean-square error in a change was 9%.", "g_per_cm3": 8.82}}